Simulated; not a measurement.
{"conductor": "Mo (bcc)", "boundary": "Σ11 (332)[1-10] symmetric tilt boundary", "disorientation_deg": 50.5, "guest": "Zn", "series": ["The resistance that guests add to the Σ11 (332)[1-10] symmetric tilt boundary of Mo (bcc)", "The resistance that Zn adds to conductors' grain boundaries"], "method": "Landauer transmission at zero bias between two semi-infinite perfect crystals, from plane-wave PAW DFT in our DFT code, in r²SCAN, PBEsol and LAK (the meta-GGA of Lebeda, Aschebrock and Kümmel), all on one structure. The junction's potential comes from a slab of 72 atoms, with about 15 Å or more of each crystal, k-points that span 38 Å or more, a Gaussian smearing of 0.1 eV and no search for lower electronic states. Each crystal's potential comes from a bulk run of its own. The plane waves fade out smoothly around 450 eV in r²SCAN, 300 eV in PBEsol and 570 eV in LAK. The conductance per area, G, is averaged over the electrons' energies at 300 K, with the atoms at rest, and is summed over 1,236 inequivalent k-points in r²SCAN, which the program refined. With G₁ and G₂ the perfect crystals' ballistic conductances, the specific resistance is 1/G − (1/G₁ + 1/G₂)/2, a formula that takes the arriving electrons' directions to be randomised. 1 fΩ m² is 10⁻¹⁵ Ω m². Those sizes and methods are of the cell with 4.3 guests per nm². The clean boundary has the same cutoffs, in its own repeat.", "structure_found_by": "The clean boundary is flat, ordered and at 0 K. 5,443 trials on interatomic potentials, ranked by the learned potential PET-MAD, proposed its forms. r²SCAN relaxed the best in a periodic bicrystal, whose boundaries are about 13 Å apart, and this is the lowest that ended soundly, or the simplest that ties with it. It was then set between two perfect crystals at r²SCAN's lattice, which were held at the offset of that bicrystal's grains, and r²SCAN relaxed the 19 Å between them again, in a slab with about 7 Å or more of each. At 1.07 guests per nm², a learned potential proposed the guest's sites, r²SCAN relaxed 6 of them, and the lowest sound one was taken. Each denser cell starts from that site in a smaller repeat, with no new search, so it needn't be the lowest form at its coverage, and whether it would form wasn't calculated. Every cell was relaxed as a bicrystal with guests at one of its two boundaries, whose grains could part and slide, and then between perfect crystals as the clean one was. The guests are an ordered array, and not a random one. The dilute guest had no moment over 0.1 μB, so no cell has spin.", "tests": "On 15 ordered grain boundaries in 11 conductors, 25 Å of each crystal in the slab changed the resistance by at most 0.5%. Relaxing a region about 10 Å thicker around each of those boundaries changed its resistance by at most 2%. As a second code, SIESTA with TBtrans repeated 200 of our smaller ordered boundaries in PBEsol, on the same structures and by the same formula. Of those, 95 had a guest, and 183 were drawn at random. It gave no result on 2 more. Our DFT code's whole resistance differed from SIESTA's by a median 1.3%, and by at most 20%. In seven null tests, in which the guest was the host's own atom in a shaken supercell, the resistance came within 1.5% of the clean boundary's, and our margin for a real change is twice that. Without the refined run, what the guests add in the main method moved by a median 0.2% of the clean boundary's resistance, and by at most 3%, in 51 cells of 19 cases. A null test at copper's coherent twin was then 3.6% off, so without that run the margin is 7% at a boundary that reflects under a tenth.", "lab_check": "We found no usable measurement of what a known amount of an impurity adds to a boundary's resistance. On elemental metals' clean boundaries this method missed its lab check, as in earlier studies, since real polycrystals resisted up to several times as much.", "the_dilute_site": {"about": "In r²SCAN, PBEsol and RPBE, on r²SCAN's structures, scaled to each method's lattice, at a fixed length and at 0 K. A negative energy favours the boundary over the guest's lowest site in the bulk. In 20 tests, twice the area moved such an energy by about 0.04 eV on average (3 to 6% of the mean size), and by 0.2 eV at most. The lab check above isn't of these energies.", "sort": "in place of Mo", "distance_from_the_boundary's_plane_A": 0.65, "segregation_energy_eV": {"r²SCAN": -0.66, "PBEsol": -0.51, "RPBE": -0.48}}, "by_coverage": [{"guests_per_nm2": 1.07, "guests'_spacing_along_their_rows_and_between_those_A": [10.3, 9.0], "doubts": ["Some of these results are doubtful; see the notes after them."], "results": {"r²SCAN": {"specific_resistance_fOhm_m2": 0.831, "conductance_per_fOhm_m2": 0.6017, "perfect_crystal's_ballistic_conductance_per_fOhm_m2": 1.2, "percent_of_channels_reflected": 50.0, "program's_estimate_of_the_k_sum's_error_in_the_conductance_percent": 0.8}, "PBEsol": {"specific_resistance_fOhm_m2": 0.805, "conductance_per_fOhm_m2": 0.6225, "perfect_crystal's_ballistic_conductance_per_fOhm_m2": 1.25, "percent_of_channels_reflected": 50.1, "program's_estimate_of_the_k_sum's_error_in_the_conductance_percent": 0.9}, "LAK": {"specific_resistance_fOhm_m2": 0.867, "conductance_per_fOhm_m2": 0.5777, "perfect_crystal's_ballistic_conductance_per_fOhm_m2": 1.16, "percent_of_channels_reflected": 50.1, "program's_estimate_of_the_k_sum's_error_in_the_conductance_percent": 0.9}}, "clean_boundary's_specific_resistance_fOhm_m2": {"r²SCAN": 0.914, "PBEsol": 0.885, "LAK": 0.957}, "added_resistance_fOhm_m2": {"r²SCAN": -0.083, "PBEsol": -0.08, "LAK": -0.09}, "added_as_percent_of_the_clean": {"r²SCAN": -9, "PBEsol": -9, "LAK": -9}, "agreement": "All 3 methods with a value have it lower the resistance, by 9%.", "in_r²SCAN": {"guest's_neighbours_within_1.25_times_its_shortest_bonds_A": {"Mo": [2.54, 2.56, 2.69, 2.71, 2.71, 2.77, 2.91, 2.91, 2.92, 2.92, 3.02, 3.1]}, "widening_over_the_clean_boundary_A": -0.03, "grains'_slide_from_the_start_A": 0.12, "largest_change_in_a_distance_under_3.5_A_from_the_start_A": 0.12, "guest's_Bader_charge_e": -0.39}, "notes_on_the_results": {"doubts": ["In r²SCAN and PBEsol and LAK this cell or the clean one lacks the second, refined self-consistent run, so their difference is less sure.", "In the transmission's longer slab r²SCAN leaves a force of 0.13 eV/Å on a relaxed atom."]}}, {"guests_per_nm2": 4.3, "guests'_spacing_along_their_rows_and_between_those_A": [4.5, 5.2], "doubts": ["Some of these results are doubtful; see the notes after them."], "results": {"r²SCAN": {"specific_resistance_fOhm_m2": 0.847, "conductance_per_fOhm_m2": 0.5961, "perfect_crystal's_ballistic_conductance_per_fOhm_m2": 1.2, "percent_of_channels_reflected": 50.5, "program's_estimate_of_the_k_sum's_error_in_the_conductance_percent": 0.7}, "PBEsol": {"specific_resistance_fOhm_m2": 0.813, "conductance_per_fOhm_m2": 0.6191, "perfect_crystal's_ballistic_conductance_per_fOhm_m2": 1.25, "percent_of_channels_reflected": 50.3, "program's_estimate_of_the_k_sum's_error_in_the_conductance_percent": 0.8}, "LAK": {"specific_resistance_fOhm_m2": 0.89, "conductance_per_fOhm_m2": 0.5698, "perfect_crystal's_ballistic_conductance_per_fOhm_m2": 1.16, "percent_of_channels_reflected": 50.7, "program's_estimate_of_the_k_sum's_error_in_the_conductance_percent": 0.7}}, "clean_boundary's_specific_resistance_fOhm_m2": {"r²SCAN": 0.914, "PBEsol": 0.885, "LAK": 0.957}, "added_resistance_fOhm_m2": {"r²SCAN": -0.067, "PBEsol": -0.072, "LAK": -0.067}, "added_as_percent_of_the_clean": {"r²SCAN": -7, "PBEsol": -8, "LAK": -7}, "agreement": "All 3 methods with a value have it lower the resistance, by 7% to 8%.", "in_r²SCAN": {"guest's_neighbours_within_1.25_times_its_shortest_bonds_A": {"Mo": [2.52, 2.52, 2.7, 2.7, 2.71, 2.71, 2.85, 2.85, 2.92, 2.93, 3.06, 3.07]}, "widening_over_the_clean_boundary_A": -0.13, "grains'_slide_from_the_start_A": 0.26, "largest_change_in_a_distance_under_3.5_A_from_the_start_A": 0.19, "guest's_Bader_charge_e": -0.35}, "notes_on_the_results": {"doubts": ["In r²SCAN and PBEsol and LAK this cell or the clean one lacks the second, refined self-consistent run, so their difference is less sure.", "In the transmission's longer slab r²SCAN leaves a force of 0.15 eV/Å on a relaxed atom."]}}], "the_boundary": {"about": "In r²SCAN, for the clean boundary in the periodic bicrystal. A bond joins atoms within 3.8 Å. An atom is disturbed if its neighbours lie, as a root mean square, over a tenth of the shortest bond from their places in either grain.", "lattice_constants_A": [3.151, 3.151, 3.151], "energy_J_m2": 1.934, "excess_volume_A3_per_A2": 0.22, "repeat's_area_A2": 23.3, "the_boundary's_plane_is": "a glide plane", "disturbed_atoms_per_nm2": 25.8, "net_bonds_missing_per_nm2": 0.0, "shortest_distances_A": {"bicrystal": {"Mo–Mo": 2.53}, "bulk": {"Mo–Mo": 2.73}}}, "structure_at_4.3_guests_per_nm2": {"guest's_place_among_the_atoms_between_counted_from_0": 12, "repeat_in_the_plane_A": [[4.4559, 0.0, 0.0], [0.0, 5.225, 0.0]], "lower_crystal": {"fills_the_heights_below_A": 3.473, "vectors_A": [[-4.4559, 0.0, 0.0], [0.0, -5.225, 0.0], [2.2279, -1.425, 0.6717]], "atoms_A": [["Mo", 2.208, 3.885, 6.496]]}, "atoms_between_A": [["Mo", 2.208, 4.355, 3.81], ["Mo", 4.436, 2.937, 4.485], ["Mo", 2.208, 1.514, 5.161], ["Mo", 4.436, 0.085, 5.827], ["Mo", 2.208, 3.888, 6.501], ["Mo", 4.435, 2.467, 7.158], ["Mo", 2.209, 1.038, 7.857], ["Mo", 4.438, 4.843, 8.498], ["Mo", 2.204, 3.406, 9.181], ["Mo", 4.437, 1.977, 9.787], ["Mo", 2.215, 0.589, 10.65], ["Mo", 4.43, 4.294, 11.034], ["Zn", 0.037, 1.486, 12.254], ["Mo", 2.264, 3.006, 12.234], ["Mo", 0.096, 4.299, 13.491], ["Mo", 2.313, 0.58, 13.846], ["Mo", 0.09, 1.976, 14.721], ["Mo", 2.323, 3.4, 15.317], ["Mo", 0.089, 4.846, 16.009], ["Mo", 2.318, 1.034, 16.648], ["Mo", 0.092, 2.47, 17.345], ["Mo", 2.318, 3.886, 18.007], ["Mo", 0.091, 0.091, 18.681], ["Mo", 2.319, 1.521, 19.343], ["Mo", 0.091, 2.94, 20.033], ["Mo", 2.319, 4.365, 20.699], ["Mo", 0.091, 0.568, 21.357], ["Mo", 2.319, 1.981, 22.037]], "upper_crystal": {"fills_the_heights_above_A": 22.374, "vectors_A": [[4.4559, 0.0, 0.0], [0.0, 5.225, 0.0], [-2.2279, 1.425, 0.6717]], "atoms_A": [["Mo", 2.319, 1.513, 19.351]]}}, "run_times": ["r²SCAN relaxation between two leads, in our DFT code, 2 runs (48 atoms): 47 to 113 s each on 16 vCPUs (AMD EPYC).", "r²SCAN relaxation of a bicrystal and its third vector, in our DFT code, 2 runs (152 atoms): 144 to 261 s each on 32 vCPUs (AMD EPYC, AMD EPYC 9755).", "r²SCAN relaxation between two leads, in our DFT code (192 atoms): 427 s on 32 vCPUs (AMD EPYC).", "r²SCAN transmission in our DFT code (288 atoms): 17,031 s on 32 vCPUs (AMD EPYC).", "PBEsol transmission in our DFT code (288 atoms): 8,518 s on 32 vCPUs (AMD EPYC).", "LAK transmission in our DFT code, in which at least one calculation stopped for want of memory (288 atoms): 839 s on 32 vCPUs (AMD EPYC).", "LAK transmission in our DFT code (288 atoms): 685 s on one H100.", "r²SCAN transmission in our DFT code, 2 runs (72 atoms): 1,141 to 1,485 s each on 16 vCPUs (AMD EPYC, Intel Xeon 6975P-C).", "PBEsol transmission in our DFT code, 2 runs (72 atoms): 1,033 to 1,554 s each on 16 vCPUs (AMD EPYC, Intel Xeon).", "LAK transmission in our DFT code, 2 runs (72 atoms): 717 to 1,604 s each on 16 vCPUs (AMD EPYC).", "r²SCAN relaxation of a bicrystal and its third vector, in our DFT code, 2 runs (38 atoms): 36 to 77 s each on 16 vCPUs (AMD EPYC)."]}